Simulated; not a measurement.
{"fragment": "Cu(cyclo[CCHCHCHCH])", "formula": "CuC5H4", "face": "η₂-CuAl(001)", "about": "Part of a network of reactions for the thermal atomic layer deposition of CuAl on itself. The slab was cut from the crystal at rev-vdW-DF2's lattice (a = 12.064, b = 4.085, c = 6.914 Å), and is 11.3 Å thick, with its lowest 70% of atoms held and Al and Cu outermost. That cell is monoclinic, with β = 124.9°. In rev-vdW-DF2 it had the lowest surface energy of 43 endings of 6 low-index faces that aren't polar, each in its smallest cell, at chemical potentials midway between those of the film's equilibria with its two neighbouring solids. In rev-vdW-DF2's tests of this slab with Cl, CO and an adatom, a finer k-mesh than the energies' moved an energy of adsorption by up to 0.02 eV (1.6%), a wider cell (where the site was the same) by 0.01 eV (1.1%), and more held layers by 0.05 eV (3.6%), where the percentages are of those energies' mean size. The film is taken to be this form of the crystal, though it may grow in another, or be amorphous.", "method": "Plane-wave PAW DFT. rev-vdW-DF2 made the structures and vibrations, from starts that learned potentials proposed, and r²SCAN+rVV10, optB88-vdW and RPBE are single points on those structures. optB88-vdW is close kin to rev-vdW-DF2, so their agreement shows little, and RPBE has no dispersion, so it binds large fragments too weakly. A star marks what is adsorbed. Each fragment is alone in its cell on a clean face, where a film that grows is crowded and rough. Energies are electronic, with no zero-point energy unless they say so. The slab is Al60Cu55, with its lowest 80 atoms held, in a cell of 1.23 nm² by 27.5 Å, with a dipole correction. Its k-mesh is 2×2 shifted for structures and 3×3 shifted for energies, which are extrapolated from a Gaussian smearing of 0.2 eV. Each energy had a search for lower electronic states. rev-vdW-DF2's also tested for a magnet, and the other methods have spin only where it found one. Free molecules and solids were relaxed in rev-vdW-DF2 too, in cells and meshes of their own, and each method has one cutoff for them and the slab. Atoms count as bonded within 1.22 times the sum of their covalent radii plus 0.1 Å, and hollows of different stacking aren't told apart. Wavenumbers are with the slab held still, so by the reduced mass the stretch of a bond to one of its atoms is too low, by up to about half where that atom is much the lighter.", "search": "The learned potential PET-MAD relaxed 112 starts, which were made by docking it at random sites. It then tried 96 changes to the lowest. Another learned potential relaxed 144 more starts. DFT relaxed 5 of the proposed structures.", "known_errors": ["Against 9 binding energies of H, O and small molecules on Ru, Rh and Ir, derived from measurements, the mean absolute error was 0.33 eV (29% of the mean size) in rev-vdW-DF2, 0.49 (43%) in r²SCAN+rVV10, 0.33 (29%) in optB88-vdW and 0.29 (25%) in RPBE. In rev-vdW-DF2, all of them were too strong. RPBE's error is mostly that of NH₃ and two alkanes, which it binds too weakly or not at all. In rev-vdW-DF2, 7 differences between them of over 0.2 eV (0.61 on average) were 25% off, and 100% had the right sign. So rev-vdW-DF2 missed our pass mark (0.2 eV and 25%, with differences under 50% off and 85% right in sign). Trends between faces are barely tested. No measured case had a halogen, a precursor or a large ligand, or was on Mo or a compound.", "In all 26 whole reactions that were checked against tabulated enthalpies (of metal halides, carbonyls and RuO₄), all four methods put the way from the gaseous precursor to the film too far uphill, by a mean 1.6 to 1.9 eV a molecule (47% to 57% of the mean size). Their spread doesn't show this error, and how it's shared among the steps is unknown.", "A random 75 early fragments were searched again, about three times as hard and from another seed. In rev-vdW-DF2 that found a state over 0.1 eV lower (3% of a mean formation energy) in 6 of them, by at most 0.8 eV. The larger ones among them had had about 50 to 65 starts on PET-MAD, where later ones have 112."], "formation_energy_eV": {"reaction": "Cu(solid) + 5 CH4(g) → Cu(cyclo[CCHCHCHCH])* + 8 H2(g)", "rev-vdW-DF2": 5.63, "r²SCAN+rVV10": 6.31, "optB88-vdW": 5.56, "RPBE": 6.86, "range": "1.30 eV, 21% of their mean size (0.75 eV without RPBE)", "signs": "agree"}, "in_rev-vdW-DF2": {"bonded": "Cu to 2 Al and 2 Cu; C to 1 Al", "bonds_to_the_slab_Å": {"Cu1–Cu(s)": [2.38, 2.6], "Cu1–Al(s)": [2.5, 2.5], "C2–Al(s)": [1.97]}, "own_bonds_Å": {"Cu1–C2": 2.11, "Cu1–C3": 2.16, "C2–C3": 1.44, "Cu1–C5": 2.29, "C3–C5": 1.43, "Cu1–C7": 2.29, "C5–C7": 1.42, "Cu1–C9": 2.16, "C2–C9": 1.44, "C7–C9": 1.43}, "bader_charge_e": -1.23, "bader_charges_e": {"Cu1": -0.18, "C2": -0.72, "C3": -0.14, "C5": -0.1, "C7": -0.1, "C9": -0.14}, "work_function_eV": {"clean": 4.09, "with_it": 4.09}, "d_band_centre_of_the_bonded_atoms_when_clean_eV": -3.68, "largest_move_of_a_slab_atom_Å": 0.36, "poses_and_their_eV_above_it_on_the_structures_mesh": [["Cu to 2 Al and 2 Cu; C to 1 Al", 0.0], ["Cu to 3 Al and 2 Cu; C to 1 Al (×2)", 0.1], ["Cu to 2 Al and 2 Cu; C to 1 Al (×3)", 0.19], ["Cu to 3 Al and 2 Cu; C to 1 Al (×2)", 0.32], ["Cu to 3 Al and 2 Cu; C to 1 Al and 1 Cu; C to 1 Al", 0.53]], "structure_Å": "Cu1 0.00 0.00 1.29; C2 -0.99 -1.68 2.10; C3 -1.62 -0.49 2.63; H4 -2.65 -0.20 2.45; C5 -0.68 0.22 3.46; H6 -0.88 1.14 3.99; C7 0.53 -0.50 3.45; H8 1.44 -0.23 3.98; C9 0.36 -1.66 2.62; H10 1.11 -2.42 2.44; Cu(s) -0.19 -0.32 -1.29; Al(s) 1.99 -0.62 -0.10; Al(s) -1.51 1.44 -0.10; Cu(s) 0.99 1.68 -0.07; Al(s) -1.46 -2.46 0.35"}, "run_times": ["a search for a fragment's poses with the learned potential PET-MAD (125 atoms): 1,357 s on 16 vCPUs (Intel Xeon).", "relaxations with a learned potential, and not DFT (125 atoms): 21 s on one shared H100.", "rev-vdW-DF2 relaxation of a slab, 6 runs (115 to 125 atoms): 109 to 558 s each on 16 vCPUs (AMD EPYC, Intel Xeon).", "rev-vdW-DF2 single point on a slab, with a search for lower electronic states, 3 runs (115 to 125 atoms): 61 to 1,154 s each on 16 vCPUs (Intel Xeon).", "r²SCAN+rVV10 single point on a slab, with a search for lower electronic states, 2 runs (115 to 125 atoms): 171 to 271 s each on 16 vCPUs (AMD EPYC).", "optB88-vdW single point on a slab, with a search for lower electronic states, 2 runs (115 to 125 atoms): 77 to 266 s each on 16 vCPUs (AMD EPYC, Intel Xeon).", "RPBE single point on a slab, with a search for lower electronic states, 2 runs (115 to 125 atoms): 43 to 69 s each on 16 vCPUs (AMD EPYC).", "rev-vdW-DF2 force constants of an adsorbate by finite differences in the DFT code, 2 runs (125 atoms): 1,158 to 1,992 s each on 16 vCPUs (Intel Xeon)."]}